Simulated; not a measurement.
{"formula": "Ag6AuSb", "space_group": "P-1", "property": "optical response and colour of a metal", "method": {"name": "r²SCAN", "program": "dft", "known_error": "In our tests on 21 metals, its reflectance near 633 nm missed the measured one by 4 percentage points in the median, but by 19 to 28 in copper, TiN and AuAl₂, and in an earlier test by 38 in VN."}, "notes": ["The spectrum is that of independent particles, without local fields or spin–orbit coupling. The free electrons' damping isn't calculated, but taken as 0.1 eV. The transitions between bands are smeared by 0.1 eV, and their lifetimes, which would smooth peaks and dips, are left out.", "A reflectance is a flat surface's at normal incidence, and the colour is that of its mirror reflection in daylight. They and ε are means over polarisations. The film is free-standing and has that mean ε, and the sunlight is AM1.5G. The sphere is far smaller than the wavelength, and a value for a range is a mean over photon energy.", "r²SCAN puts the filled d bands of Ag too high, so any transitions from them begin too low, in a true metal by some tenths of an eV.", "The lowest plasmon is taken as the first energy at which ε₁ rises through zero with an ε₂ under 2, or under 5 if that zero is sharp.", "The remaining notes are on the crystal's structure and ground state.", "The crystal's structure is within 0.1 Å of space group R-3."], "caution": "The crystal's structure or ground state is in some doubt; see the notes after the results.", "values": {"unscreened_plasma_energy_of_free_electrons_eV": 4.79, "least_unscreened_plasma_energy_over_polarisations_eV": 4.53, "polarisation_of_plasmon_and_onset": "none, as they are those of the mean ε", "lowest_plasmon_eV": null, "interband_onset_eV": null, "reflectance_percent": {"450 nm": 64, "550 nm": 66, "633 nm": 71, "650 nm": 72}, "permittivity_at_633_nm": {"ε1": -15, "ε2": 19}, "interband_ε2": {"0.5 eV": 66, "0.75 eV": 50, "1 eV": 34, "1.25 eV": 34, "1.5 eV": 35, "2 eV": 18, "3 eV": 8.0, "5 eV": 4.3}, "plasmonic_quality_−ε1/ε2_at_633_nm": 0.79, "colour_CIELAB": {"L*": 85, "a*": 2, "b*": 2, "C*": 3}, "sunlight_absorbed_by_an_opaque_piece_percent": 32, "daylight_through_a_10_nm_film_percent": 24, "width_of_hyperbolic_range_eV": 0.0, "absorption_of_a_small_sphere_in_water_um2_per_um3": {"400 to 700 nm": 17, "700 to 1350 nm": 4.0}, "mean_interband_ε2_from_800_to_2500_nm": 41}, "structure": {"cell": {"a": 5.337, "b": 5.346, "c": 5.353, "alpha": 94.46, "beta": 94.7, "gamma": 94.89}, "sites": [["Ag", "2i", 0.0336, 0.4575, 0.7523], ["Ag", "2i", 0.2478, 0.9647, 0.5445], ["Ag", "2i", 0.4574, 0.7519, 0.0342], ["Au", "1a", 0, 0, 0], ["Sb", "1h", 0.5, 0.5, 0.5]], "relaxed_in": "r²SCAN", "starting_structure": "a calculated one from the Alexandria database"}, "ground_state": {"method": "r²SCAN", "program": "dft", "energy_above_hull_meV_per_atom": 95, "magnetic_order": "none"}, "notes_on_the_results": {"notes": ["The free electrons' plasma energy is 4.79 eV (4.9 at 29° from a, 4.9 at 39° from b and 4.5 at 55° from c). The mean ε₁ first rises through zero at 7.37 eV, but with an ε₂ of 2.4 that is too damped to count as a plasmon. With such a loss a zero counts only if its width is under a fifth of its energy, and this one's width is more than that energy. The mean ε has no plasmon up to 22 eV.", "The mean ε₂ of the transitions between bands is already over 1 at 0.3 eV, the lowest energy that is looked at, so no onset is given.", "At 633 nm, depending on the polarisation, the reflectance runs from 67 to 73%, a contrast of 6 points.", "The absorption of a small sphere of it in water has no strong, clear peak between 0.5 and 5 eV, but rises to 108 μm² per μm³ by 5 eV. The sphere's plasmon needs ε₁ near −3.5 and a small ε₂.", "From 6.84 eV to 7.52 eV, ε₁ is negative for one polarisation and positive for another, and that is the widest of several such stretches. But to count as hyperbolic it has to be larger in size than ε₂ in both, and no such range is 0.05 eV wide. Within that stretch it comes nearest at 7.16 eV, where ε is −0.17 + 2.5i at 34° from a and 0.18 + 2.6i at 57° from a.", "The remaining notes are on the crystal's structure and ground state.", "Another structure of this formula, one from Alexandria in space group P4/mmm, lies 50 meV per atom below the crystal."]}, "run_times": {"this_property": ["r²SCAN single point with independent-particle optics (8 atoms, 432 k-points, 121 bands, k·p interpolation between the k-points): 99 s on 16 vCPUs (Intel Xeon)."]}}